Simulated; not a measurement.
{"formula": "Ba3Sr", "space_group": "P-6m2", "property": "electric field gradients and quadrupole couplings", "method": {"name": "r²SCAN", "program": "dft", "known_error": "In our tests on 74 crystals, 83 quadrupole couplings of various elements lay typically 10% from the measured ones, and within 25% four times in five, though small ones can be far off."}, "notes": ["The gradients are for atoms at rest. Vzz is the tensor's principal value of largest size. A coupling is the size of eQVzz/h, for the isotope's tabulated quadrupole moment Q (Stone, IAEA, INDC(NDS)-0833, 2021). A site's number counts its element's sites in the structure's order."], "caution": "Some of these results are doubtful; see the notes after them.", "values": {"sites": {"Ba1": {"Vzz_1e21_V_per_m2": -0.98, "asymmetry": 0.0, "Vzz_axis": "along c", "isotope": "137Ba", "quadrupole_coupling_size_MHz": 5.57, "highest_NQR_line_MHz": 2.78}, "Ba2": {"Vzz_1e21_V_per_m2": -1.5, "asymmetry": 0.0, "Vzz_axis": "along c", "isotope": "137Ba", "quadrupole_coupling_size_MHz": 8.55, "highest_NQR_line_MHz": 4.27}, "Sr": {"Vzz_1e21_V_per_m2": 0.45, "asymmetry": 0.0, "isotope": "87Sr", "quadrupole_coupling_size_MHz": 3.34, "highest_NQR_line_MHz": 0.557}}}, "structure": {"cell": {"a": 4.533, "c": 14.473}, "sites": [["Ba", "1a", 0, 0, 0], ["Ba", "2h", "1/3", "2/3", 0.2525], ["Sr", "1b", 0, 0, 0.5]], "relaxed_in": "r²SCAN", "starting_structure": "a calculated one from the Alexandria database"}, "ground_state": {"method": "r²SCAN", "program": "dft", "energy_above_hull_meV_per_atom": 0, "magnetic_order": "none", "kind_of_order_is_decided_in_this_method": false}, "notes_on_the_results": {"notes": ["At Sr, a coarser mesh of k-points may change the gradient by up to a quarter, or by 0.04 × 10²¹ V/m² where it is small.", "The remaining notes are on the crystal's structure and ground state.", "No moments are counted, by the atomic spheres and the net moment, but the run that gives the ground state's energy is spin-polarised, which the real crystal may not be. Its spin density's absolute value adds up to 0.70 μB per atom. Other results here may be for a state without spin. A rougher run with a net moment of 1 μB held in the primitive cell lay 51 meV per atom lower, so a state with moments probably lies lower."]}, "run_times": {"this_property": ["r²SCAN single point with electric field gradients (4 atoms, 5,000 k-points): 26 s on 16 vCPUs (Intel Xeon).", "r²SCAN single point with electric field gradients (4 atoms, 1,944 k-points): 39 s on 4 vCPUs (Intel Xeon).", "Together these used 9.5 vCPU-minutes."]}}